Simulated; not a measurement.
{"formula": "CaYCuAu", "space_group": "Amm2", "property": "orbital make-up of the electronic states", "method": {"name": "r²SCAN, with Löwdin's projections of the states", "program": "our DFT code", "known_error": "In our tests on 61 crystals, our DFT code and VASP agreed within 0.05 eV on a centre and 1 point on a share nine times in ten, but another choice of orbitals often changes a share by 10 to 60% of itself, and typically moves a centre by 0.1 eV, or by 0.3 for an early metal's d and 0.7 for a metal's p."}, "notes": ["Our DFT code projects the states on free atoms' orbitals, made orthogonal by Löwdin's method, and our own script averages over energy, so counts and shares are approximate.", "A shell's centre is the mean energy of the middle 80% of its filled states, over all its element's atoms, and its marks are the means around their 10% and 90% points. Its count includes its share of the bonds, so a formally empty shell has one too.", "Energies are from the Fermi level, and states are counted down to −12 eV, or −17 for Y 4d. A shell may have gaps between its marks, so its centre is a mean and needn't be a level. Weight in a distant band can pull a mark far out, and the centre too.", "Densities of states are of both spins, and are converged to about 5%, except beside narrow peaks and in dips. Those at the Fermi level are averaged over about 0.1 eV, so beside a steep edge they take in its tail.", "The rest of the states lies in shells that aren't named, such as most elements' outer s, or in no orbital, as between the atoms. Most metals' empty p shells aren't projected on, so their neighbours' counts and shares take in part of that weight.", "The empty d shell of Ca is projected on for the shares, and not for the counts.", "The d shells of Ca and Y are wide enough to take in part of the neighbours' states, so their weight in the filled states and at the Fermi level can be too high.", "These states are calculated without spin–orbit coupling, which would split Au 5d."], "values": {"filled_shells": {"Y 4d": {"electrons_per_atom": 2.2, "centre_eV": -2.0, "lower_mark_eV": -5.4, "upper_mark_eV": -0.2}, "Cu 3d": {"electrons_per_atom": 9.8, "centre_eV": -3.05, "lower_mark_eV": -3.6, "upper_mark_eV": -2.7}, "Au 5d": {"electrons_per_atom": 9.7, "centre_eV": -5.24, "lower_mark_eV": -5.6, "upper_mark_eV": -4.3}}, "states_at_the_fermi_level_per_eV_per_atom": 0.62, "mean_states_per_eV_per_atom_in_ranges_from_the_fermi_level": {"−1.5 to 0 eV": 0.46, "−0.3 to 0 eV": 0.55, "0 to 0.3 eV": 0.85, "0 to 1.5 eV": 0.83}, "shares_at_the_fermi_level_percent": {"Y 4d": 46, "Ca 3d": 18, "Cu 3d": 2, "Au 5d": 2, "the rest": 32}, "states_at_the_fermi_level_per_eV_per_atom_of_its_element": {"Ca 3d": 0.44, "Y 4d": 1.15, "Cu 3d": 0.058, "Au 5d": 0.043}}, "structure": {"cell": {"a": 4.456, "b": 3.909, "c": 10.737}, "sites": [["Ca", "2a", 0, 0, 0], ["Y", "2b", 0.5, 0, 0.2811], ["Cu", "2a", 0, 0, 0.7192], ["Au", "2b", 0.5, 0, 0.5699]], "relaxed_in": "r²SCAN", "starting_structure": "a calculated one from the Alexandria database"}, "ground_state": {"method": "r²SCAN", "program": "our DFT code", "energy_above_hull_meV_per_atom": 58, "magnetic_order": "none"}, "notes_on_the_results": {"notes": ["Within 1.5 eV of the Fermi level the density of states, per eV and atom and averaged over about 0.1 eV, is highest (0.98) at +0.30 eV. Within 1.5 eV of the Fermi level it is lowest (0.19) at the lower end of that range."]}, "run_times": {"this_property": ["Our DFT code, r²SCAN single point with density of states, 2 runs (4 atoms, 800 k-points, 4,860-point k-mesh for the density of states): 27 to 28 s each on 16 vCPUs (AMD EPYC).", "Of these, the runs added for the analysis of the shells (methods run: r²SCAN) used 7.5 vCPU-minutes.", "Of these, the runs added for the analysis of the Fermi level (methods run: r²SCAN) used 7.2 vCPU-minutes.", "A calculation may also rest on runs that weren't added for it."]}}